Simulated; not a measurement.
{"formula": "CsIn4I5", "space_group": "C2/m", "property": "electric field gradients and quadrupole couplings", "method": {"name": "r²SCAN+rVV10", "program": "dft", "known_error": "In our tests on 74 crystals, 83 quadrupole couplings of various elements lay typically 10% from the measured ones, and within 25% four times in five, though small ones can be far off."}, "notes": ["The gradients are for atoms at rest. Vzz is the tensor's principal value of largest size. A coupling is the size of eQVzz/h, for the isotope's tabulated quadrupole moment Q (Stone, IAEA, INDC(NDS)-0833, 2021). A site's number counts its element's sites in the structure's order.", "Spin–orbit coupling is left out, which can move the gradients at and beside In and I. In our tests it moved some heavy elements' by next to nothing, and Bi's in Bi₂Se₃ by over half.", "The remaining notes are on the crystal's structure and ground state.", "The gap of a halide in r²SCAN+rVV10 is typically 25 to 35% too narrow, by our tests."], "caution": "Some of these results are doubtful; see the notes after them.", "values": {"sites": {"Cs": {"Vzz_1e21_V_per_m2": 2.86, "asymmetry": 0.69, "isotope": "133Cs", "quadrupole_coupling_size_MHz": 0.237, "highest_NQR_line_MHz": 0.048}, "In1": {"Vzz_1e21_V_per_m2": 1.18, "asymmetry": 0.12, "isotope": "115In", "quadrupole_coupling_size_MHz": 22.0, "highest_NQR_line_MHz": 3.67}, "In2": {"Vzz_1e21_V_per_m2": 0.73, "asymmetry": 0.98, "isotope": "115In", "quadrupole_coupling_size_MHz": 13.6, "highest_NQR_line_MHz": 2.08}, "I1": {"Vzz_1e21_V_per_m2": -1.67, "asymmetry": 0.95, "Vzz_axis": "at 46° to its shortest bond (to In)", "isotope": "127I", "quadrupole_coupling_size_MHz": 27.8, "highest_NQR_line_MHz": 7.41}, "I2": {"Vzz_1e21_V_per_m2": -4.49, "asymmetry": 0.01, "Vzz_axis": "towards a neighbouring Cs", "isotope": "127I", "quadrupole_coupling_size_MHz": 74.7, "highest_NQR_line_MHz": 22.4}, "I3": {"Vzz_1e21_V_per_m2": 3.52, "asymmetry": 0.24, "Vzz_axis": "at 72° to its shortest bond (to In)", "isotope": "127I", "quadrupole_coupling_size_MHz": 58.5, "highest_NQR_line_MHz": 17.4}}}, "structure": {"cell": {"a": 16.394, "b": 4.977, "c": 12.319, "beta": 119.65}, "sites": [["Cs", "2a", 0, 0, 0], ["In", "4i", 0.2032, 0, 0.7888], ["In", "4i", 0.4054, 0, 0.601], ["I", "2c", 0, 0, 0.5], ["I", "4i", 0.2057, 0, 0.3228], ["I", "4i", 0.3843, 0, 0.1091]], "relaxed_in": "r²SCAN+rVV10", "starting_structure": "a calculated one from the Alexandria database"}, "ground_state": {"method": "r²SCAN+rVV10", "program": "dft", "energy_above_hull_meV_per_atom": 70, "magnetic_order": "none"}, "notes_on_the_results": {"notes": ["By Löwdin's projections, I1's p orbital along the axis of Vzz holds 1.74 electrons, and the two across it 1.73 each on average; I2's p orbital along the axis of Vzz holds 1.76 electrons, and the two across it 1.74 each on average; I3's p orbital along the axis of Vzz holds 1.74 electrons, and the two across it 1.76 each on average. These counts move charge from anions to cations, so they compare only between sites with like neighbours, and to about 0.03 electron. In our tests an imbalance of under 0.2 electron followed the gradient poorly.", "Where the asymmetry is near 1, Vzz's sign and axis say little."]}, "run_times": {"this_property": ["r²SCAN+rVV10 single point with electric field gradients (10 atoms, 108 k-points): 10 s on 16 vCPUs (Intel Xeon).", "r²SCAN+rVV10 single point (10 atoms, 108 k-points): 22 s on 16 vCPUs (Intel Xeon).", "Together these used 8.5 vCPU-minutes."]}}